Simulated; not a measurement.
{"formula": "Y4Ge2N", "space_group": "I4/mmm", "property": "orbital make-up of the electronic states", "method": {"name": "r²SCAN, with Löwdin's projections of the states", "program": "our DFT code", "known_error": "In our tests on 61 crystals, our DFT code and VASP agreed within 0.05 eV on a centre and 1 point on a share nine times in ten, but another choice of orbitals often changes a share by 10 to 60% of itself, and typically moves a centre by 0.1 eV, or by 0.3 for an early metal's d and 0.7 for a metal's p."}, "notes": ["Our DFT code projects the states on free atoms' orbitals, made orthogonal by Löwdin's method, and our own script averages over energy, so counts and shares are approximate.", "A shell's centre is the mean energy of the middle 80% of its filled states, over all its element's atoms, and its marks are the means around their 10% and 90% points. Its count includes its share of the bonds, so a formally empty shell has one too.", "What a shell has below the lowest energy that is counted, as in the 2s bands of N, O and F, is left out, so its count can be short.", "Energies are from the Fermi level, and states are counted down to −12 eV, or −17 for Ge 4s. A shell may have gaps between its marks, so its centre is a mean and needn't be a level. Weight in a distant band can pull a mark far out, and the centre too.", "Densities of states are of both spins, and are converged to about 5%, except beside narrow peaks and in dips. Those at the Fermi level are averaged over about 0.1 eV, so beside a steep edge they take in its tail.", "The rest of the states lies in shells that aren't named, such as most elements' outer s, or in no orbital, as between the atoms. Most metals' empty p shells aren't projected on, so their neighbours' counts and shares take in part of that weight.", "The d shell of Y is wide enough to take in part of the neighbours' states, so its weight in the filled states and at the Fermi level can be too high."], "structure": {"cell": {"a": 4.577, "c": 15.252}, "sites": [["Y", "4c", 0, 0.5, 0], ["Y", "4e", 0, 0, 0.1696], ["Ge", "4e", 0, 0, 0.3617], ["N", "2a", 0, 0, 0]], "relaxed_in": "r²SCAN", "starting_structure": "a calculated one from the Alexandria database"}, "values": {"filled_shells": {"Y 4d": {"electrons_per_atom": 1.8, "centre_eV": -2.82, "lower_mark_eV": -6.7, "upper_mark_eV": -0.6}, "Ge 4s": {"electrons_per_atom": 1.4, "centre_eV": -8.63, "lower_mark_eV": -9.0, "upper_mark_eV": -7.6}, "Ge 4p": {"electrons_per_atom": 3.3, "centre_eV": -2.37, "lower_mark_eV": -3.6, "upper_mark_eV": -1.5}, "N 2p": {"electrons_per_atom": 4.1, "centre_eV": -4.17, "lower_mark_eV": -5.2, "upper_mark_eV": -2.9}}, "states_at_the_fermi_level_per_eV_per_atom": 0.7, "mean_states_per_eV_per_atom_in_ranges_from_the_fermi_level": {"−1.5 to 0 eV": 0.2, "−0.3 to 0 eV": 0.39, "0 to 0.3 eV": 0.91, "0 to 1.5 eV": 0.71}, "shares_at_the_fermi_level_percent": {"Y 4d": 90, "Ge 4p": 4, "N 2p": 2, "the rest": 4}, "states_at_the_fermi_level_per_eV_per_atom_of_its_element": {"Y 4d": 1.1, "Ge 4s": 0.008, "Ge 4p": 0.1, "N 2p": 0.077}}, "ground_state": {"method": "r²SCAN", "program": "our DFT code", "energy_above_hull_meV_per_atom": 100, "magnetic_order": "none"}, "notes_on_the_results": {"notes": ["Within 1.5 eV of the Fermi level the density of states, per eV and atom and averaged over about 0.1 eV, is highest (0.98) at +0.15 eV. It stays above half of that from −0.08 to +0.58 eV. Within 1.5 eV of the Fermi level it is lowest (0.027) at −0.65 eV."]}, "run_times": {"this_property": ["Our DFT code, r²SCAN single point with density of states (7 atoms, 8×8×8 k-mesh, 15×15×15 k-mesh for the density of states): 13 s on 16 vCPUs (AMD EPYC)."]}}